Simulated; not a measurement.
{"material": "amorphous Si₅₂Na₂₀P₁₆B₁₂ oxide", "nominal_atomic_percent": {"B": 4.41, "Na": 7.35, "O": 63.24, "P": 5.88, "Si": 19.12}, "how_its_cells_were_made": "The learned potential PET-MAD-S 1.6 cooled 6 melts of about 102 atoms (starting temperature 3800 to 4500 K) at 100 to 120 K/ps, with its pressure corrected to DFT's, to 45% of their starting temperature, and then to 300 K in a few ps. VASP, in r²SCAN+rVV10 without spin, then relaxed each glass's atoms and volume at 0 K. Springs kept the hot anions from pairing. So fast a quench leaves more disorder than a real glass has, and the composition may really crystallise or unmix.", "cell": "Number 5 of 6. One cell's values scatter about the glass's.", "atoms_in_the_cell": {"B": 4, "Na": 8, "O": 65, "P": 6, "Si": 20}, "structure": {"method": "A learned potential's quench, last relaxed in r²SCAN+rVV10 by our DFT code.", "cubic_cell_side_angstrom": 11.238, "positions_angstrom": {"B": [[3.96, 2.68, 6.69], [7.55, 0.02, 11.05], [2.32, 3.01, 2.21], [10.0, 5.84, 2.86]], "Na": [[1.28, 2.99, 5.26], [1.67, 11.14, 6.46], [0.41, 6.47, 6.85], [1.74, 9.79, 0.5], [4.4, 0.57, 0.93], [10.87, 0.51, 1.3], [3.94, 5.54, 3.14], [3.8, 1.71, 4.27]], "O": [[2.77, 3.47, 3.35], [5.41, 2.37, 8.84], [3.61, 6.64, 7.35], [7.91, 7.46, 4.1], [8.87, 5.59, 10.25], [10.2, 2.16, 6.32], [5.99, 1.02, 3.78], [5.93, 3.64, 3.82], [7.55, 10.28, 3.4], [9.81, 0.62, 3.4], [9.63, 0.13, 7.74], [8.28, 9.4, 7.32], [10.78, 4.05, 9.87], [6.62, 10.6, 5.93], [7.45, 6.91, 7.63], [3.67, 8.79, 8.49], [10.58, 2.86, 4.05], [4.13, 8.72, 6.05], [6.49, 0.62, 10.43], [9.77, 7.59, 8.7], [9.58, 7.38, 6.17], [6.17, 6.14, 2.8], [0.98, 2.68, 1.92], [8.77, 0.34, 5.48], [1.85, 5.08, 5.9], [8.15, 2.5, 4.35], [9.48, 8.03, 0.01], [1.65, 4.56, 11.02], [9.45, 2.4, 8.78], [9.73, 2.75, 1.5], [4.9, 11.05, 8.49], [1.3, 0.73, 4.4], [5.98, 4.97, 8.54], [9.46, 9.77, 1.89], [4.07, 4.14, 10.21], [6.98, 4.82, 6.06], [1.75, 8.35, 6.88], [2.31, 2.21, 9.82], [10.4, 6.78, 3.76], [0.09, 6.43, 10.52], [0.46, 1.46, 8.15], [7.11, 2.45, 1.83], [3.09, 0.32, 2.66], [8.51, 0.8, 0.39], [8.55, 4.5, 8.09], [0.96, 10.21, 2.56], [0.61, 0.27, 10.64], [10.87, 4.91, 2.43], [5.06, 9.8, 4.01], [8.15, 3.28, 10.69], [1.33, 5.35, 8.62], [4.47, 5.18, 5.4], [2.32, 11.06, 8.64], [8.68, 5.83, 2.38], [9.82, 9.3, 4.43], [5.22, 2.78, 6.11], [3.69, 10.23, 10.78], [7.5, 7.94, 1.67], [2.62, 9.93, 4.54], [3.63, 7.72, 3.74], [3.17, 2.85, 1.06], [3.01, 1.86, 6.47], [3.76, 3.96, 7.57], [7.6, 9.9, 11.18], [7.27, 0.74, 7.89]], "P": [[3.83, 8.96, 4.48], [1.9, 11.01, 3.41], [10.18, 1.55, 7.77], [0.68, 5.1, 9.92], [3.17, 8.14, 7.2], [7.47, 6.8, 2.74]], "Si": [[10.85, 3.28, 2.53], [1.37, 0.9, 9.45], [6.86, 2.37, 3.43], [5.71, 4.14, 5.34], [6.04, 0.87, 8.87], [3.25, 5.27, 6.5], [9.17, 10.38, 3.39], [4.87, 3.87, 8.86], [9.78, 6.89, 10.17], [8.06, 10.97, 6.83], [8.73, 7.89, 7.49], [2.78, 3.37, 10.83], [9.12, 4.0, 9.55], [8.52, 8.95, 0.88], [7.26, 5.3, 7.59], [3.66, 10.31, 9.22], [6.35, 10.75, 4.38], [9.45, 7.77, 4.62], [9.54, 1.68, 4.74], [8.35, 2.39, 0.77]]}}, "density": {"method": "The volume that VASP's r²SCAN+rVV10 gave after the learned potential's quench.", "known_error": "It was 4% from the measured density (root mean square) in 45 oxide glasses and dense films.", "g_per_cm3": 2.36}, "thermal_conductivity": {"method": "Calculated by the harmonic theory of Allen and Feldman, in r²SCAN+rVV10 without spin, by our plane-wave PAW DFT code. That relaxed the cell's atoms again at its volume, to 0.003 eV/Å, and found its force constants by perturbation theory, at 500 eV and Γ. They were interpolated to 4×4×4 wavevectors, with the long-ranged forces of the Born charges. A mode's diffusivity sums its couplings to the others by the heat flux, and we gave that sum's delta function a Gaussian's standard deviation of 1.4 meV, which is four spacings of the lower half of the modes. The modes have Bose–Einstein statistics, and the structure is frozen at every temperature. Anharmonicity, the long free paths of sound waves, any electrons' heat and a film's interfaces are left out.", "known_error": "It usually reads low, and it failed its check on films. For about 55 bulk oxide glasses at room temperature, it gave a median 0.8 of the measured value, and 0.65 to 1.1 for eight in ten. About a quarter of those were measured as diffusivities, which we multiplied by our own heat capacities. For 19 oxide and nitride films the median was 0.8 too, but that range was 0.5 to 1.6, and it predicted the changes between one laboratory's films no better than assuming none. In–Zn and In–Ga–Zn oxides read 0.45 to 0.75, and no oxide of Hf or Zr could be checked. Other temperatures are nearly unchecked, and the cold values can be much lower still, as Si₃N₄'s was at 100 K.", "at_300_k_w_per_m_k": 0.704, "along_x_y_and_z_at_300_k_w_per_m_k": [0.591, 0.811, 0.71], "by_temperature_w_per_m_k": {"100 K": 0.361, "150 K": 0.493, "200 K": 0.585, "250 K": 0.653, "300 K": 0.704, "400 K": 0.776, "500 K": 0.822, "600 K": 0.853}}, "dielectric_response": {"method": "Perturbation theory in r²SCAN+rVV10 by our DFT code, on a shifted 2×2×2 mesh, with the ions' part from the harmonic modes at Γ. One soft mode can dominate that part in a cell.", "known_error": "These weren't themselves checked against measurements. In 356 oxide cells both constants were a median 2% above those of a method in VASP, whose static constant erred by about 25% against measured oxides. That one was 1.6 to 1.8 times too high for five of nine films with much La or Zr, and only 0.4 to 0.6 of the four highest measured constants, those of Nb₂O₅, SrTa₂O₆, LaLuO₃ and a bismuth borate.", "electronic_dielectric_constant": 2.21, "static_dielectric_constant": 4.72, "mean_born_charges_e": {"B": 2.1, "Na": 1.08, "O": -1.57, "P": 3.34, "Si": 3.25}}, "run_times": ["r²SCAN+rVV10 relaxation, perturbation theory with a field and Allen–Feldman sums in our DFT code (103 atoms): 445 s on 16 vCPUs (AMD EPYC)."]}